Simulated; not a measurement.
{"formula": "VP2O7", "space_group": "P-1", "property": "refractive index and optical absorption", "method": {"name": "r²SCAN+U by independent particles, moved to HSE06's gap, without excitons, local fields, phonons or spin–orbit coupling", "program": "dft", "known_error": "We have no test on magnets, and in our tests on 54 other crystals with direct gaps over 1.2 eV, it missed the refractive index measured below the gap by 3% on average."}, "notes": ["The onsets share the error of HSE06's gap. In our tests on seven magnetic oxides of Ti or V, HSE06's gap was 0.9 to 2.2 eV wider than the measured one.", "The remaining notes are on the crystal's structure and ground state.", "r²SCAN+U can choose the wrong magnetic order, or give one to a crystal that really has none.", "A U can give moments to a compound with one d electron that really has none, as it does the metal SrVO₃, and VO₂, whose ions really pair."], "caution": "Some of these results are doubtful; see the notes after them.", "structure": {"cell": {"a": 5.112, "b": 6.616, "c": 7.929, "alpha": 69.7, "beta": 87.49, "gamma": 88.11}, "sites": [["V", "2i", 0.2372, 0.2013, 0.2295], ["P", "2i", 0.2411, 0.1068, 0.6708], ["P", "2i", 0.2849, 0.4678, 0.8022], ["O", "2i", 0.0371, 0.9485, 0.2567], ["O", "2i", 0.0881, 0.6498, 0.7408], ["O", "2i", 0.2031, 0.2966, 0.9829], ["O", "2i", 0.2735, 0.1185, 0.4754], ["O", "2i", 0.2843, 0.3484, 0.6587], ["O", "2i", 0.4378, 0.461, 0.1981], ["O", "2i", 0.447, 0.9631, 0.7866]], "relaxed_in": "r²SCAN+U (U = 1 eV on V)", "starting_structure": "a calculated one from the Alexandria database"}, "values": {"refractive_index_at_long_wavelengths": 1.81, "electronic_permittivity": 3.28, "refractive_index_at_589_nm": 1.87, "refractive_index_at_589_nm_by_polarisation": {"at 15° from b": 1.76, "at 9° from a": 1.84, "at 30° from c": 2.0}, "birefringence_at_long_wavelengths": 0.199, "birefringence_at_589_nm": 0.244, "abbe_number": 17, "onset_of_direct_absorption_at_1_per_μm_eV": 2.98, "onset_above_band_gap_eV": 0.07, "onset_of_direct_absorption_at_10_per_μm_eV": 4.22, "direct_absorption_at_589_nm_per_μm": 0, "efficiency_of_an_ideal_solar_cell_0.5_μm_thick_by_direct_absorption_percent": 3.1}, "ground_state": {"method": "r²SCAN+U", "program": "dft", "energy_above_hull_meV_per_atom": 0, "magnetic_order": "antiferromagnetic", "kind_of_order_is_decided_in_this_method": false}, "notes_on_the_results": {"notes": ["Every transition is moved up by 1.65 eV, which makes the least direct gap 2.96 eV, as in HSE06. The band gap in HSE06 is 2.91 eV, and without phonons nothing is absorbed between the two.", "The transition across r²SCAN+U's least direct gap is forbidden or nearly so: its Kane energy 2|p|²/m is under 0.01 eV. No transition at that point up to 3.0 eV higher has a mean Kane energy of 1 eV.", "Some polarisation reaches 1 per μm at 2.96 eV, but from 3.38 to 3.79 eV none does, and only at 4.14 eV do they all. The first polarisation lies at 39° from c and the last at 16° from b, 89° apart. In between, the strongest absorption falls back to 0.00 per μm, at 3.54 eV.", "Up to 10 eV, the mean ε₂, smoothed by 0.1 eV, has 5 peaks, of which the lowest in energy and the most prominent are 0.28 at 3.2 eV, 2.9 at 4.5 eV, 3.0 at 5.3 eV and 1.9 at 7.4 eV.", "Sunlight (AM1.5G) offers 2.4 mA/cm² above the band gap of 2.91 eV, of which a film 500 nm thick on a mirror, with no reflection at its front, absorbs 1.3. With only the radiative loss of a perfect absorber with that gap, a film's efficiency would be 3.1%. That is as uncertain as the absorption near the edge.", "The shift exceeds the gap that it corrects, so the strength of the absorption near the edge is uncertain. Where that absorption is strong, the index is uncertain too, even at long wavelengths. In a magnet one shift for all transitions is crude, and those within an ion's own shell, which colour many such crystals, are missing.", "A weaker band lies below the main absorption, and the onset at 1 per μm may be either's.", "The remaining notes are on the crystal's structure and ground state.", "The magnetic order is undecided, since the lowest states are too close to rank with confidence.", "The gap depends on the order: in r²SCAN+U and on the same k-points, another state, with a net moment of 1.0 μB per formula unit, has a gap that is 0.29 eV narrower."]}, "run_times": {"this_property": ["HSE06 single point with band energies (40 atoms, 18 k-points, bands at 8 k-points, spin-polarised): 65 s on 32 vCPUs (AMD EPYC).", "r²SCAN+U single point with independent-particle optics (40 atoms, 80 k-points, 40-point k-mesh for the optics, 262 bands, k·p interpolation between the k-points, spin-polarised): 3.1 min on 16 vCPUs (AMD EPYC).", "r²SCAN+U single point with independent-particle optics (40 atoms, 80 k-points, 1 k-point for the optics, 70 empty bands, spin-polarised): 2.8 min on 16 vCPUs (AMD EPYC).", "Together these used 2.2 vCPU-hours."]}}